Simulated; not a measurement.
{"formula": "Ca3GaO", "space_group": "Pm-3m", "property": "magnetic moments under pressure", "method": {"name": "r²SCAN, from cells of slightly less and more volume with the shape and atoms relaxed, at 0 K", "program": "dft", "known_error": "In our tests of r²SCAN on three strongly magnetic metals, the net moment's fall with pressure was within 12% of the measured one in two of them, but three times too small in YFe₂, and in 29 crystals whose d ln m/d ln V was 1 or more, another meta-GGA found no magnetic order in half, and typically differed by a factor of two in the rest."}, "notes": ["The remaining notes are on the crystal's structure and ground state.", "r²SCAN can give a metal moments that are too large, or that the real one lacks, and can choose the wrong order."], "caution": "The crystal's structure or ground state is in some doubt; see the notes after the results.", "values": {"log_moment_slope_with_log_volume": 0.47, "hydrostatic_bulk_modulus_GPa": 55.9}, "structure": {"cell": {"a": 4.772}, "sites": [["Ca", "3c", 0, 0.5, 0.5], ["Ga", "1a", 0, 0, 0], ["O", "1b", 0.5, 0.5, 0.5]], "relaxed_in": "r²SCAN", "starting_structure": "a calculated one, made by putting other elements into a structure from the Materials Project or the Crystallography Open Database and relaxing it with the learned potential PET-OMat"}, "ground_state": {"method": "r²SCAN", "program": "dft", "energy_above_hull_meV_per_atom": 14, "magnetic_order": "antiferromagnetic"}, "notes_on_the_results": {"notes": ["With 2% less and more volume (steps of 0.02 in ln V), and the shape and atoms relaxed, in the same magnetic order, the pressure changes by +1.16 and −1.07 GPa, which is a bulk modulus of 55.9 GPa.", "The integral of the spin density's size, which is 0.15 μB per atom, changes by −0.93% when squeezed and by +0.95% when stretched, so d ln m/d ln V is 0.47.", "The remaining notes are on the crystal's structure and ground state.", "In its magnetic order, a distortion strains the crystal by up to 1.7%, which is averaged out in the structure that is given."]}, "run_times": {"this_property": ["r²SCAN relaxation in a fixed cell, 7 runs (20 atoms, 200 k-points, spin-polarised): from 24 s (1 step) to 53 s (3 steps) on 16 vCPUs (AMD EPYC), summing to 4.5 min."]}}